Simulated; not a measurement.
{"material": "CaSi on 4H-SiC(0001)", "family": "contacts to silicon carbide", "design": {"semiconductor": "4H-SiC", "face": "(0001)", "contact": "CaSi"}, "name": "CaSi on 4H-SiC(0001)", "semiconductor": "4H-SiC", "semiconductor_face": "(0001)", "contact": "CaSi", "contact_structure": "CrB type", "contact_space_group": "Cmcm", "spin": "none, so any magnetic order is left out", "terminating_element": null, "segregated_element": null, "method": "Periodic cells of alternating semiconductor and contact, each with two interfaces and its own orientation of the contact, which takes the strain. The learned potential PET-MAD chose each cell's endings and arrangement. Our DFT code then relaxed all but the semiconductor's middle in r²SCAN (PAW, 480 eV). A barrier joins r²SCAN's Fermi level to the bulk's HSE06 band edges through the electrostatic potential in that middle, with spin–orbit coupling in the valence edge. It is the named face's, and the interface energy is the mean of that face's and the opposite one's. The interface energy is against the bulk semiconductor and the strained contact, whose strain energy is the learned potential's, at the chemical potentials given, which are in the middle of any range that is left free, and against the pure element for any added atoms. That with no reservoir has each cell at the potentials that favour it least, of those that the two crystals allow. A relaxation has settled once its forces are under 0.12 eV/Å and the next step promises under 0.03 eV, or once they are under 0.35 eV/Å and two steps have gained under 0.03 eV.", "check_against_measurements": {"summary": "This method failed its comparison with measurements on such contacts. Against 8 published barriers of cleanly laid or reacted contacts on bare 6H-SiC, it was 0.39 eV off (root mean square), and 0.18 eV too high on average. Seven more, on oxygen-covered 3C-SiC, were 0.71 eV too low. Over all 15, the difference between two contacts was 0.51 eV off, which is worse than the 0.41 eV of predicting none, and had the right sign in only 12 of 23 pairs that differ by 0.2 eV or more. Most compounds, and interface energies, are unchecked. The calculated gaps are 0.11 to 0.14 eV under the measured ones in Hara's thesis (Kyoto University). So these values are this method's, and aren't known to be a real contact's.", "properties": {}}, "notes": ["on this polar face the barrier is rough, as the potential's slope in the semiconductor's middle is followed in a straight line to the face", "every interface is clean and at 0 K; the search lets the outer 3 to 4 Å of each crystal mix, which for a reactive metal can take up most or all of the contact, as that may be only 11 Å thick", "the search is short and can miss the lowest arrangement, and the barriers have no image lowering or band bending", "the k-mesh is shifted to leave out the zone's centre, so states at a band's very edge aren't sampled; a negative barrier means that the Fermi level lies in the band, and its size is rough", "VASP supplied the band edges' small steps from the k-mesh to the true extrema, and the spin–orbit shift", "the search could add or remove outer atoms, so the element that meets the contact needn't be the one that usually ends this face"], "electron_barrier_eV": 0.73, "hole_barrier_eV": 2.41, "hse06_band_gap_eV": 3.14, "interface_energy_J_per_m2": 1.97, "interface_energy_with_no_reservoir_J_per_m2": 2.02, "values_are": "means over the cells", "cells_without_a_result": 0, "barrier_standard_error_eV": 0.19, "barrier_standard_error_is": "from the 0.27 eV by which such a contact's cells usually scatter", "chemical_potentials_against_the_elements_eV": {"Si": -0.36, "C": -0.36, "Ca": -0.86}, "cells": [{"contact_face": "(010)", "contact_strains_percent": [2.5, 1.5], "area_angstrom2": 73.7, "formula": "C81Ca25Si104", "electron_barrier_eV": 0.58, "hole_barrier_eV": 2.56, "interface_energy_J_per_m2": 1.86, "rough_electron_barrier_at_the_opposite_face_eV": 2.09, "k_mesh": [4, 4, 1], "largest_force_eV_per_angstrom": 0.092, "relaxation_settled": true, "thickest_mixed_layer_angstrom": 0.0, "contact_atoms": 47, "contact_atoms_over_3.6_angstrom_from_the_semiconductors": 31, "structure_from_the_learned_potential": {"lattice_angstrom": [[9.227, 0.0, 0.0], [-4.614, 7.991, 0.0], [-5.38, 1.646, 38.995]], "species": ["Ca", "Ca", "Ca", "Ca", "Ca", "Ca", "Ca", "Ca", "Si", "Ca", "Si", "C", "C", "C", "C", "C", "C", "C", "C", "C", "Si", "Si", "Si", "Si", "Si", "Si", "Si", "Si", "Si", "C", "C", "C", "C", "C", "C", "C", "C", "C", "Si", "Si", "Si", "Si", "Si", "Si", "Si", "Si", "Si", "C", "C", "C", "C", "C", "C", "C", "C", "C", "Si", "Si", "Si", "Si", "Si", "Si", "Si", "Si", "Si", "C", "C", "C", "C", "C", "C", "C", "C", "C", "Si", "Si", "Si", "Si", "Si", "Si", "Si", "Si", "Si", "C", "C", "C", "C", "C", "C", "C", "C", "C", "Si", "Si", "Si", "Si", "Si", "Si", "Si", "Si", "Si", "C", "C", "C", "C", "C", "C", "C", "C", "C", "Si", "Si", "Si", "Si", "Si", "Si", "Si", "Si", "Si", "C", "C", "C", "C", "C", "C", "C", "C", "C", "Si", "Si", "Si", "Si", "Si", "Si", "Si", "Si", "Si", "C", "C", "C", "C", "C", "C", "C", "C", "C", "Si", "Si", "Si", "Si", "Si", "Si", "Si", "Si", "Si", "C", "C", "C", "C", "C", "C", "C", "C", "C", "Si", "Si", "Si", "Si", "Si", "Si", "Si", "Si", "Si", "Si", "Si", "Si", "Si", "Si", "Ca", "Ca", "Ca", "Ca", "Ca", "Ca", "Ca", "Ca", "Si", "Si", "Si", "Si", "Si", "Si", "Si", "Si", "Ca", "Ca", "Ca", "Ca", "Ca", "Ca", "Ca", "Ca", "Si", "Si", "Si", "Si", "Si", "Si", "Si", "Si"], "cartesian_positions_angstrom": [[3.072, 4.501, -15.325], [7.684, 0.342, -15.258], [3.065, 0.391, -15.044], [-1.545, 4.473, -14.989], [5.976, 1.91, -12.401], [0.162, 1.902, -12.394], [1.243, 6.416, -12.372], [4.898, 6.414, -12.367], [-1.541, 7.91, -12.233], [3.069, 3.24, -12.157], [-1.546, 5.424, -11.959], [3.072, 5.32, -10.562], [-0.121, 5.346, -10.45], [-2.962, 5.347, -10.448], [1.512, 7.989, -10.421], [-4.595, 7.989, -10.418], [4.629, 2.649, -10.404], [1.515, 2.649, -10.402], [7.686, 2.595, -10.383], [3.073, 0.045, -10.337], [4.64, 4.433, -9.878], [1.506, 4.434, -9.877], [3.072, 7.121, -9.867], [-0.009, 7.143, -9.76], [-3.073, 7.145, -9.758], [3.072, 1.803, -9.737], [6.153, 1.735, -9.72], [-0.008, 1.736, -9.717], [-1.54, 4.325, -9.708], [1.523, 4.459, -7.936], [4.626, 4.457, -7.936], [3.075, 7.094, -7.91], [-3.071, 7.1, -7.863], [-0.008, 7.099, -7.864], [3.075, 1.783, -7.851], [-1.538, 4.422, -7.838], [6.144, 1.764, -7.833], [0.003, 1.763, -7.831], [3.074, 3.574, -7.286], [4.607, 6.219, -7.269], [1.543, 6.22, -7.269], [7.688, 0.867, -7.237], [0.012, 3.546, -7.241], [6.139, 3.546, -7.242], [-1.539, 6.207, -7.239], [1.543, 0.884, -7.225], [4.607, 0.883, -7.226], [1.538, 6.215, -5.36], [4.61, 0.885, -5.336], [3.076, 3.561, -5.373], [4.614, 6.215, -5.36], [7.69, 0.882, -5.34], [6.145, 3.552, -5.346], [-1.538, 6.211, -5.344], [1.541, 0.885, -5.336], [0.007, 3.553, -5.345], [3.076, 7.098, -4.73], [6.151, 1.773, -4.726], [4.61, 4.443, -4.731], [-3.076, 7.099, -4.726], [0.001, 1.773, -4.726], [-1.538, 4.437, -4.727], [0.0, 7.099, -4.726], [3.076, 1.782, -4.729], [1.542, 4.443, -4.731], [3.076, 7.103, -2.836], [6.152, 1.776, -2.836], [4.614, 4.44, -2.836], [-3.076, 7.103, -2.836], [0.0, 1.776, -2.836], [-1.538, 4.44, -2.836], [0.0, 7.103, -2.836], [3.076, 1.776, -2.836], [1.538, 4.44, -2.836], [0.0, 0.0, -2.205], [7.69, 2.664, -2.205], [6.152, 5.327, -2.205], [-1.538, 7.991, -2.205], [1.538, 2.664, -2.205], [0.0, 5.327, -2.205], [1.538, 7.991, -2.205], [4.614, 2.664, -2.205], [3.076, 5.327, -2.205], [0.0, 0.0, -0.312], [7.69, 2.664, -0.312], [6.152, 5.327, -0.312], [-1.538, 7.991, -0.312], [1.538, 2.664, -0.312], [0.0, 5.327, -0.312], [1.538, 7.991, -0.312], [4.614, 2.664, -0.312], [3.076, 5.327, -0.312], [3.076, 7.103, 0.312], [6.152, 1.776, 0.312], [4.614, 4.44, 0.312], [-3.076, 7.103, 0.312], [0.0, 1.776, 0.312], [-1.538, 4.44, 0.312], [0.0, 7.103, 0.312], [3.076, 1.776, 0.312], [1.538, 4.44, 0.312], [3.076, 7.103, 2.199], [6.152, 1.776, 2.199], [4.614, 4.44, 2.199], [-3.076, 7.103, 2.199], [0.0, 1.776, 2.199], [-1.538, 4.44, 2.199], [0.0, 7.103, 2.199], [3.076, 1.776, 2.199], [1.538, 4.44, 2.199], [1.538, 6.215, 2.83], [4.614, 0.888, 2.83], [3.076, 3.552, 2.83], [4.614, 6.215, 2.83], [7.69, 0.888, 2.83], [6.152, 3.552, 2.83], [-1.538, 6.215, 2.83], [1.538, 0.888, 2.83], [0.0, 3.552, 2.83], [1.535, 6.209, 4.728], [4.614, 0.89, 4.731], [3.08, 3.556, 4.738], [4.614, 6.218, 4.723], [7.693, 0.888, 4.732], [6.149, 3.556, 4.738], [-1.534, 6.209, 4.728], [1.536, 0.888, 4.732], [0.0, 3.559, 4.738], [3.069, 7.094, 5.333], [6.157, 1.777, 5.344], [4.614, 4.456, 5.356], [-3.068, 7.093, 5.333], [0.001, 1.789, 5.345], [-1.544, 4.437, 5.362], [0.001, 7.104, 5.338], [3.071, 1.777, 5.345], [1.545, 4.436, 5.362], [0.001, 7.105, 7.228], [-3.061, 7.087, 7.224], [3.064, 7.087, 7.224], [3.071, 1.777, 7.243], [6.159, 1.778, 7.242], [0.001, 1.797, 7.25], [4.615, 4.472, 7.269], [1.548, 4.431, 7.281], [-1.546, 4.431, 7.281], [4.615, 7.986, 7.754], [4.615, 2.684, 7.82], [-1.537, 7.986, 7.847], [1.539, 7.987, 7.846], [0.001, 5.332, 7.851], [1.546, 2.656, 7.904], [7.683, 2.656, 7.904], [-3.068, 5.332, 7.918], [3.07, 5.332, 7.919], [4.613, 7.98, 9.579], [4.614, 2.716, 9.667], [0.0, 5.336, 9.711], [-1.541, 7.977, 9.752], [1.54, 7.978, 9.752], [1.553, 2.629, 9.907], [7.672, 2.629, 9.908], [3.054, 5.332, 9.931], [-3.054, 5.333, 9.931], [-3.129, 7.168, 10.35], [3.128, 7.167, 10.35], [3.188, 1.742, 10.352], [6.039, 1.742, 10.355], [-0.002, 1.669, 10.406], [-0.0, 7.086, 10.416], [1.44, 4.434, 10.473], [-1.439, 4.434, 10.472], [4.615, 4.404, 10.507], [9.212, -0.018, 12.323], [4.61, 1.536, 12.344], [-0.002, 4.387, 12.581], [0.017, 7.069, 12.763], [4.618, 3.887, 12.832], [1.94, 2.176, 13.184], [7.27, 2.18, 13.193], [-2.577, 5.934, 13.272], [2.584, 5.919, 13.278], [4.612, 0.095, 15.512], [-0.001, 4.153, 15.691], [4.613, 4.014, 15.74], [-0.004, 0.066, 15.719], [2.311, 6.072, 16.406], [-2.316, 6.074, 16.4], [6.938, 2.07, 16.374], [2.284, 2.071, 16.368], [2.298, 4.064, 17.879], [-2.304, 4.067, 17.878], [6.922, 0.082, 17.874], [2.298, 0.083, 17.865], [-0.003, 6.089, 18.568], [4.606, 6.059, 18.592], [4.611, 2.053, 18.574], [-0.008, 2.087, 18.586], [2.304, 4.079, 21.005], [-2.31, 4.045, 20.993], [6.919, 0.071, 21.006], [2.301, 0.085, 20.948], [0.021, 6.054, 21.694], [4.586, 6.052, 21.701], [4.628, 2.083, 21.708], [-0.022, 2.084, 21.714], [-0.002, 4.083, 23.259], [4.606, 4.08, 23.259], [4.624, 0.061, 23.166], [-0.018, 0.062, 23.174]]}, "structure_relaxed_in_r2scan": {"lattice_angstrom": [[9.227, 0.0, 0.0], [-4.614, 7.991, 0.0], [-5.382, 1.63, 38.982]], "species": ["Ca", "Ca", "Ca", "Ca", "Ca", "Ca", "Ca", "Ca", "Si", "Ca", "Si", "C", "C", "C", "C", "C", "C", "C", "C", "C", "Si", "Si", "Si", "Si", "Si", "Si", "Si", "Si", "Si", "C", "C", "C", "C", "C", "C", "C", "C", "C", "Si", "Si", "Si", "Si", "Si", "Si", "Si", "Si", "Si", "C", "C", "C", "C", "C", "C", "C", "C", "C", "Si", "Si", "Si", "Si", "Si", "Si", "Si", "Si", "Si", "C", "C", "C", "C", "C", "C", "C", "C", "C", "Si", "Si", "Si", "Si", "Si", "Si", "Si", "Si", "Si", "C", "C", "C", "C", "C", "C", "C", "C", "C", "Si", "Si", "Si", "Si", "Si", "Si", "Si", "Si", "Si", "C", "C", "C", "C", "C", "C", "C", "C", "C", "Si", "Si", "Si", "Si", "Si", "Si", "Si", "Si", "Si", "C", "C", "C", "C", "C", "C", "C", "C", "C", "Si", "Si", "Si", "Si", "Si", "Si", "Si", "Si", "Si", "C", "C", "C", "C", "C", "C", "C", "C", "C", "Si", "Si", "Si", "Si", "Si", "Si", "Si", "Si", "Si", "C", "C", "C", "C", "C", "C", "C", "C", "C", "Si", "Si", "Si", "Si", "Si", "Si", "Si", "Si", "Si", "Si", "Si", "Si", "Si", "Si", "Ca", "Ca", "Ca", "Ca", "Ca", "Ca", "Ca", "Ca", "Si", "Si", "Si", "Si", "Si", "Si", "Si", "Si", "Ca", "Ca", "Ca", "Ca", "Ca", "Ca", "Ca", "Ca", "Si", "Si", "Si", "Si", "Si", "Si", "Si", "Si"], "cartesian_positions_angstrom": [[3.074, 4.502, -15.366], [7.69, 0.341, -15.311], [3.072, 0.386, -15.025], [-1.539, 4.478, -14.961], [5.988, 1.856, -12.379], [0.157, 1.87, -12.382], [1.269, 6.395, -12.309], [4.877, 6.402, -12.314], [-1.545, 7.924, -12.236], [3.075, 3.255, -12.133], [-1.544, 5.419, -11.948], [3.074, 5.328, -10.549], [-0.118, 5.35, -10.454], [-2.963, 5.349, -10.454], [1.515, 7.993, -10.413], [-4.595, 7.993, -10.414], [4.637, 2.65, -10.404], [1.512, 2.65, -10.405], [7.688, 2.596, -10.376], [3.074, 0.043, -10.327], [4.646, 4.431, -9.872], [1.503, 4.431, -9.872], [3.074, 7.128, -9.853], [-0.014, 7.147, -9.75], [-3.066, 7.147, -9.751], [3.075, 1.796, -9.74], [6.162, 1.739, -9.707], [-0.012, 1.739, -9.708], [-1.54, 4.331, -9.706], [1.522, 4.459, -7.932], [4.627, 4.459, -7.932], [3.074, 7.096, -7.905], [-3.07, 7.102, -7.86], [-0.008, 7.102, -7.859], [3.075, 1.787, -7.853], [-1.539, 4.425, -7.84], [6.144, 1.767, -7.83], [0.006, 1.767, -7.83], [3.075, 3.575, -7.288], [4.609, 6.221, -7.268], [1.541, 6.22, -7.268], [7.689, 0.871, -7.239], [0.01, 3.549, -7.242], [6.14, 3.549, -7.243], [-1.539, 6.21, -7.239], [1.544, 0.887, -7.229], [4.606, 0.887, -7.229], [1.538, 6.215, -5.357], [4.61, 0.885, -5.336], [3.076, 3.562, -5.37], [4.613, 6.215, -5.357], [7.689, 0.883, -5.341], [6.145, 3.553, -5.344], [-1.538, 6.212, -5.341], [1.542, 0.886, -5.336], [0.006, 3.553, -5.344], [3.076, 7.099, -4.732], [6.15, 1.774, -4.729], [4.61, 4.444, -4.733], [-3.076, 7.1, -4.729], [0.001, 1.774, -4.729], [-1.538, 4.438, -4.73], [0.0, 7.1, -4.729], [3.076, 1.782, -4.732], [1.541, 4.444, -4.733], [3.076, 7.103, -2.836], [6.152, 1.776, -2.836], [4.614, 4.44, -2.836], [-3.076, 7.103, -2.836], [0.0, 1.776, -2.836], [-1.538, 4.44, -2.836], [0.0, 7.103, -2.836], [3.076, 1.776, -2.836], [1.538, 4.44, -2.836], [0.0, 0.0, -2.205], [7.69, 2.664, -2.205], [6.152, 5.327, -2.205], [-1.538, 7.991, -2.205], [1.538, 2.664, -2.205], [0.0, 5.327, -2.205], [1.538, 7.991, -2.205], [4.614, 2.664, -2.205], [3.076, 5.327, -2.205], [0.0, 0.0, -0.312], [7.69, 2.664, -0.312], [6.152, 5.327, -0.312], [-1.538, 7.991, -0.312], [1.538, 2.664, -0.312], [0.0, 5.327, -0.312], [1.538, 7.991, -0.312], [4.614, 2.664, -0.312], [3.076, 5.327, -0.312], [3.076, 7.103, 0.312], [6.152, 1.776, 0.312], [4.614, 4.44, 0.312], [-3.076, 7.103, 0.312], [0.0, 1.776, 0.312], [-1.538, 4.44, 0.312], [0.0, 7.103, 0.312], [3.076, 1.776, 0.312], [1.538, 4.44, 0.312], [3.076, 7.103, 2.199], [6.152, 1.776, 2.199], [4.614, 4.44, 2.199], [-3.076, 7.103, 2.199], [0.0, 1.776, 2.199], [-1.538, 4.44, 2.199], [0.0, 7.103, 2.199], [3.076, 1.776, 2.199], [1.538, 4.44, 2.199], [1.538, 6.215, 2.83], [4.614, 0.888, 2.83], [3.076, 3.552, 2.83], [4.614, 6.215, 2.83], [7.69, 0.888, 2.83], [6.152, 3.552, 2.83], [-1.538, 6.215, 2.83], [1.538, 0.888, 2.83], [0.0, 3.552, 2.83], [1.535, 6.212, 4.73], [4.614, 0.894, 4.73], [3.08, 3.558, 4.739], [4.614, 6.223, 4.725], [7.693, 0.891, 4.732], [6.148, 3.558, 4.738], [-1.535, 6.212, 4.73], [1.536, 0.89, 4.732], [0.0, 3.562, 4.737], [3.069, 7.099, 5.339], [6.156, 1.779, 5.344], [4.614, 4.461, 5.356], [-3.069, 7.098, 5.339], [0.0, 1.792, 5.345], [-1.543, 4.44, 5.362], [0.0, 7.109, 5.342], [3.071, 1.779, 5.345], [1.543, 4.44, 5.363], [-0.0, 7.113, 7.233], [-3.066, 7.095, 7.231], [3.065, 7.095, 7.229], [3.071, 1.781, 7.239], [6.156, 1.781, 7.238], [0.0, 1.798, 7.243], [4.614, 4.477, 7.266], [1.543, 4.438, 7.279], [-1.543, 4.438, 7.278], [4.612, 7.998, 7.782], [4.613, 2.689, 7.817], [-1.54, 7.992, 7.859], [1.539, 7.993, 7.859], [-0.001, 5.343, 7.864], [1.543, 2.658, 7.903], [7.684, 2.658, 7.902], [-3.065, 5.338, 7.923], [3.065, 5.338, 7.922], [4.61, 8.007, 9.605], [4.612, 2.72, 9.655], [-0.002, 5.351, 9.729], [-1.545, 7.986, 9.765], [1.54, 7.986, 9.765], [1.55, 2.641, 9.875], [7.673, 2.642, 9.869], [3.052, 5.339, 9.916], [-3.056, 5.34, 9.921], [-3.14, 7.177, 10.377], [3.132, 7.173, 10.377], [3.169, 1.763, 10.348], [6.058, 1.764, 10.348], [-0.004, 1.703, 10.467], [-0.002, 7.102, 10.436], [1.445, 4.434, 10.485], [-1.446, 4.431, 10.484], [4.611, 4.411, 10.497], [9.209, -0.14, 12.34], [4.614, 1.608, 12.322], [0.009, 4.255, 12.534], [-0.004, 7.277, 12.812], [4.612, 3.918, 12.838], [1.93, 2.088, 13.176], [7.298, 2.131, 13.169], [-2.503, 5.909, 13.297], [2.498, 5.907, 13.313], [4.618, 0.088, 15.573], [-0.0, 4.113, 15.684], [4.618, 3.982, 15.717], [-0.006, 0.015, 15.716], [2.306, 6.044, 16.425], [-2.313, 6.039, 16.396], [6.937, 2.037, 16.368], [2.29, 2.038, 16.363], [2.3, 4.025, 17.841], [-2.292, 4.035, 17.837], [6.936, 0.06, 17.853], [2.303, 0.05, 17.822], [0.005, 6.054, 18.565], [4.612, 6.023, 18.583], [4.62, 2.038, 18.572], [-0.001, 2.065, 18.576], [2.304, 4.077, 20.97], [-2.31, 4.018, 20.958], [6.919, 0.061, 20.981], [2.307, 0.068, 20.898], [0.02, 6.022, 21.649], [4.587, 6.021, 21.661], [4.63, 2.086, 21.69], [-0.024, 2.087, 21.686], [-0.007, 4.081, 23.212], [4.624, 4.087, 23.221], [4.595, 0.038, 23.088], [0.013, 0.035, 23.094]]}}, {"contact_face": "(111)", "contact_strains_percent": [3.3, -4.6], "area_angstrom2": 65.5, "formula": "C72Ca19Si90", "electron_barrier_eV": 0.87, "hole_barrier_eV": 2.26, "interface_energy_J_per_m2": 2.07, "rough_electron_barrier_at_the_opposite_face_eV": 2.94, "k_mesh": [4, 4, 1], "largest_force_eV_per_angstrom": 0.097, "relaxation_settled": true, "thickest_mixed_layer_angstrom": 0.2, "contact_atoms": 36, "contact_atoms_over_3.6_angstrom_from_the_semiconductors": 21, "structure_from_the_learned_potential": {"lattice_angstrom": [[-6.152, 0.0, 0.0], [3.076, -10.655, 0.0], [-1.124, -3.218, 36.604]], "species": ["Ca", "Ca", "Si", "Si", "Si", "Ca", "Ca", "Ca", "Ca", "C", "C", "C", "C", "C", "C", "C", "C", "Si", "Si", "Si", "Si", "Si", "Si", "Si", "Si", "C", "C", "C", "C", "C", "C", "C", "C", "Si", "Si", "Si", "Si", "Si", "Si", "Si", "Si", "C", "C", "C", "C", "C", "C", "C", "C", "Si", "Si", "Si", "Si", "Si", "Si", "Si", "Si", "C", "C", "C", "C", "C", "C", "C", "C", "Si", "Si", "Si", "Si", "Si", "Si", "Si", "Si", "C", "C", "C", "C", "C", "C", "C", "C", "Si", "Si", "Si", "Si", "Si", "Si", "Si", "Si", "C", "C", "C", "C", "C", "C", "C", "C", "Si", "Si", "Si", "Si", "Si", "Si", "Si", "Si", "C", "C", "C", "C", "C", "C", "C", "C", "Si", "Si", "Si", "Si", "Si", "Si", "Si", "Si", "C", "C", "C", "C", "C", "C", "C", "C", "Si", "Si", "Si", "Si", "Si", "Si", "Si", "Si", "C", "C", "C", "C", "C", "C", "C", "C", "Si", "Si", "Si", "Si", "Si", "Si", "Si", "Si", "Si", "Si", "Ca", "Si", "Si", "Ca", "Ca", "Si", "Si", "Si", "Ca", "Ca", "Ca", "Ca", "Si", "Si", "Si", "Si", "Ca", "Ca", "Ca", "Ca", "Si", "Si", "Si", "Si", "Ca", "Ca"], "cartesian_positions_angstrom": [[-3.026, -7.54, -14.942], [-4.478, -2.174, -14.901], [-1.387, -2.958, -14.666], [0.062, -8.106, -14.417], [1.713, -7.933, -12.453], [-1.461, -6.165, -12.339], [-1.559, -9.721, -12.218], [-1.527, -1.277, -12.238], [-4.535, -4.448, -12.144], [1.513, -8.001, -10.514], [-3.074, -0.017, -10.434], [-0.014, -5.332, -10.419], [-1.548, -7.975, -10.424], [-0.012, -0.016, -10.422], [-4.611, -2.7, -10.427], [-3.052, -5.335, -10.409], [-1.539, -2.622, -10.296], [-4.615, -0.936, -9.864], [-0.021, -8.897, -9.846], [-3.075, -8.895, -9.841], [1.535, -6.204, -9.829], [-0.026, -3.538, -9.832], [-3.046, -3.536, -9.814], [-1.54, -6.22, -9.717], [-1.544, -0.856, -9.686], [-3.089, -8.875, -7.902], [1.538, -6.233, -7.896], [0.006, -8.876, -7.902], [-4.616, -0.896, -7.889], [0.006, -3.558, -7.867], [-3.083, -3.558, -7.86], [-1.537, -6.215, -7.833], [-1.541, -0.875, -7.805], [-1.54, -9.775, -7.292], [-4.615, -4.448, -7.269], [-3.081, -7.11, -7.258], [0.005, -7.111, -7.258], [0.01, -1.784, -7.254], [-1.536, -4.426, -7.251], [-3.09, -1.783, -7.251], [1.535, -9.754, -7.247], [1.538, -9.76, -5.34], [0.002, -7.106, -5.348], [-1.537, -4.439, -5.341], [-1.538, -9.765, -5.366], [-3.077, -7.106, -5.348], [-4.614, -4.448, -5.35], [0.003, -1.778, -5.342], [-3.08, -1.778, -5.341], [-3.073, -8.879, -4.735], [1.538, -6.218, -4.733], [0.002, -3.554, -4.735], [-0.003, -8.88, -4.735], [-1.538, -6.215, -4.737], [-3.078, -3.555, -4.735], [-4.614, -0.886, -4.737], [-1.538, -0.89, -4.737], [-3.076, -8.879, -2.836], [1.538, -6.215, -2.836], [0.0, -3.552, -2.836], [0.0, -8.879, -2.836], [-1.538, -6.215, -2.836], [-3.076, -3.552, -2.836], [-4.614, -0.888, -2.836], [-1.538, -0.888, -2.836], [-1.538, -7.991, -2.205], [-3.076, -5.327, -2.205], [-4.614, -2.664, -2.205], [1.538, -7.991, -2.205], [0.0, -5.327, -2.205], [-1.538, -2.664, -2.205], [-3.076, 0.0, -2.205], [0.0, 0.0, -2.205], [-1.538, -7.991, -0.312], [-3.076, -5.327, -0.312], [-4.614, -2.664, -0.312], [1.538, -7.991, -0.312], [0.0, -5.327, -0.312], [-1.538, -2.664, -0.312], [-3.076, 0.0, -0.312], [0.0, 0.0, -0.312], [-3.076, -8.879, 0.312], [1.538, -6.215, 0.312], [0.0, -3.552, 0.312], [0.0, -8.879, 0.312], [-1.538, -6.215, 0.312], [-3.076, -3.552, 0.312], [-4.614, -0.888, 0.312], [-1.538, -0.888, 0.312], [-3.076, -8.879, 2.199], [1.538, -6.215, 2.199], [0.0, -3.552, 2.199], [0.0, -8.879, 2.199], [-1.538, -6.215, 2.199], [-3.076, -3.552, 2.199], [-4.614, -0.888, 2.199], [-1.538, -0.888, 2.199], [1.538, -9.767, 2.83], [0.0, -7.103, 2.83], [-1.538, -4.44, 2.83], [-1.538, -9.767, 2.83], [-3.076, -7.103, 2.83], [-4.614, -4.44, 2.83], [0.0, -1.776, 2.83], [-3.076, -1.776, 2.83], [1.541, -9.76, 4.738], [-0.001, -7.101, 4.72], [-1.535, -4.438, 4.733], [-1.538, -9.766, 4.738], [-3.073, -7.105, 4.736], [-4.612, -4.438, 4.73], [-0.001, -1.777, 4.723], [-3.076, -1.769, 4.731], [-3.072, -8.878, 5.366], [1.533, -6.219, 5.336], [0.003, -3.549, 5.349], [-0.001, -8.868, 5.349], [-1.532, -6.217, 5.345], [-3.074, -3.544, 5.342], [-4.624, -0.891, 5.348], [-1.531, -0.885, 5.343], [1.524, -6.224, 7.223], [-1.527, -0.884, 7.237], [-3.071, -3.545, 7.236], [-4.633, -0.898, 7.245], [-0.001, -8.863, 7.251], [-1.527, -6.217, 7.248], [0.006, -3.547, 7.253], [-3.069, -8.876, 7.287], [-3.086, -0.004, 7.803], [-3.089, -5.337, 7.803], [-1.53, -2.656, 7.865], [0.01, -5.316, 7.871], [1.54, -7.984, 7.892], [-4.607, -2.67, 7.885], [-1.531, -7.981, 7.9], [-0.001, -0.002, 7.907], [-3.109, -0.008, 9.638], [-3.105, -5.37, 9.654], [0.024, -5.287, 9.794], [-1.528, -2.651, 9.786], [1.539, -7.984, 9.832], [-4.582, -2.694, 9.819], [-0.005, -0.006, 9.876], [-1.515, -7.962, 9.881], [-3.026, -3.642, 10.328], [-1.543, -6.119, 10.337], [-1.631, -0.849, 10.383], [0.02, -8.945, 10.376], [-4.541, -0.915, 10.444], [1.541, -6.195, 10.426], [-3.077, -8.846, 10.485], [0.009, -3.517, 10.472], [-2.14, -4.831, 12.312], [0.291, -10.003, 12.474], [0.088, -0.181, 12.733], [-4.236, -6.042, 12.899], [-0.341, -3.246, 12.911], [-1.368, -7.612, 13.142], [-3.323, -2.269, 13.194], [1.786, -8.372, 13.453], [0.956, -4.516, 14.47], [-3.16, -9.34, 15.275], [-2.039, -4.725, 15.318], [-0.095, -10.015, 15.447], [-0.178, -1.741, 15.944], [1.191, -6.932, 16.057], [-1.83, -7.586, 16.248], [-3.195, -2.126, 16.321], [-0.514, -8.577, 18.07], [-1.946, -3.264, 18.026], [1.103, -3.925, 18.185], [2.526, -9.3, 18.26], [-3.699, -0.853, 18.964], [-2.182, -6.156, 18.908], [0.878, -6.824, 19.083], [-0.588, -1.563, 19.143], [2.138, -7.83, 20.967], [0.713, -2.517, 21.056], [-2.415, -3.178, 21.098], [-0.905, -8.549, 21.025]]}, "structure_relaxed_in_r2scan": {"lattice_angstrom": [[-6.152, 0.0, 0.0], [3.076, -10.655, 0.0], [-1.127, -3.174, 36.615]], "species": ["Ca", "Ca", "Si", "Si", "Si", "Ca", "Ca", "Ca", "Ca", "C", "C", "C", "C", "C", "C", "C", "C", "Si", "Si", "Si", "Si", "Si", "Si", "Si", "Si", "C", "C", "C", "C", "C", "C", "C", "C", "Si", "Si", "Si", "Si", "Si", "Si", "Si", "Si", "C", "C", "C", "C", "C", "C", "C", "C", "Si", "Si", "Si", "Si", "Si", "Si", "Si", "Si", "C", "C", "C", "C", "C", "C", "C", "C", "Si", "Si", "Si", "Si", "Si", "Si", "Si", "Si", "C", "C", "C", "C", "C", "C", "C", "C", "Si", "Si", "Si", "Si", "Si", "Si", "Si", "Si", "C", "C", "C", "C", "C", "C", "C", "C", "Si", "Si", "Si", "Si", "Si", "Si", "Si", "Si", "C", "C", "C", "C", "C", "C", "C", "C", "Si", "Si", "Si", "Si", "Si", "Si", "Si", "Si", "C", "C", "C", "C", "C", "C", "C", "C", "Si", "Si", "Si", "Si", "Si", "Si", "Si", "Si", "C", "C", "C", "C", "C", "C", "C", "C", "Si", "Si", "Si", "Si", "Si", "Si", "Si", "Si", "Si", "Si", "Ca", "Si", "Si", "Ca", "Ca", "Si", "Si", "Si", "Ca", "Ca", "Ca", "Ca", "Si", "Si", "Si", "Si", "Ca", "Ca", "Ca", "Ca", "Si", "Si", "Si", "Si", "Ca", "Ca"], "cartesian_positions_angstrom": [[-3.053, -7.554, -14.908], [-4.476, -2.184, -14.882], [-1.406, -2.992, -14.671], [0.083, -8.12, -14.424], [1.76, -7.949, -12.367], [-1.483, -6.11, -12.314], [-1.529, -9.72, -12.172], [-1.493, -1.268, -12.216], [-4.565, -4.424, -12.097], [1.518, -7.996, -10.488], [-3.066, -0.008, -10.426], [-0.016, -5.332, -10.422], [-1.546, -7.968, -10.422], [-0.015, -0.006, -10.413], [-4.613, -2.685, -10.414], [-3.05, -5.332, -10.415], [-1.539, -2.617, -10.285], [-4.614, -0.927, -9.838], [-0.016, -8.884, -9.824], [-3.072, -8.883, -9.819], [1.536, -6.203, -9.812], [-0.029, -3.539, -9.806], [-3.045, -3.537, -9.798], [-1.54, -6.223, -9.704], [-1.546, -0.84, -9.674], [-3.088, -8.872, -7.897], [1.537, -6.231, -7.897], [0.005, -8.874, -7.898], [-4.615, -0.89, -7.892], [0.005, -3.557, -7.869], [-3.083, -3.557, -7.866], [-1.537, -6.214, -7.838], [-1.539, -0.878, -7.81], [-1.54, -9.77, -7.282], [-4.615, -4.45, -7.263], [-3.082, -7.108, -7.252], [0.004, -7.109, -7.253], [0.012, -1.783, -7.251], [-1.538, -4.431, -7.248], [-3.09, -1.782, -7.249], [1.535, -9.75, -7.243], [1.537, -9.763, -5.341], [0.002, -7.107, -5.348], [-1.538, -4.44, -5.344], [-1.539, -9.767, -5.364], [-3.078, -7.106, -5.348], [-4.614, -4.448, -5.351], [0.003, -1.78, -5.344], [-3.079, -1.779, -5.343], [-3.074, -8.878, -4.734], [1.538, -6.219, -4.732], [0.002, -3.555, -4.734], [-0.003, -8.878, -4.734], [-1.538, -6.217, -4.736], [-3.078, -3.556, -4.734], [-4.614, -0.886, -4.736], [-1.538, -0.889, -4.736], [-3.076, -8.879, -2.836], [1.538, -6.215, -2.836], [0.0, -3.552, -2.836], [0.0, -8.879, -2.836], [-1.538, -6.215, -2.836], [-3.076, -3.552, -2.836], [-4.614, -0.888, -2.836], [-1.538, -0.888, -2.836], [-1.538, -7.991, -2.205], [-3.076, -5.327, -2.205], [-4.614, -2.664, -2.205], [1.538, -7.991, -2.205], [0.0, -5.327, -2.205], [-1.538, -2.664, -2.205], [-3.076, 0.0, -2.205], [0.0, 0.0, -2.205], [-1.538, -7.991, -0.312], [-3.076, -5.327, -0.312], [-4.614, -2.664, -0.312], [1.538, -7.991, -0.312], [0.0, -5.327, -0.312], [-1.538, -2.664, -0.312], [-3.076, 0.0, -0.312], [0.0, 0.0, -0.312], [-3.076, -8.879, 0.312], [1.538, -6.215, 0.312], [0.0, -3.552, 0.312], [0.0, -8.879, 0.312], [-1.538, -6.215, 0.312], [-3.076, -3.552, 0.312], [-4.614, -0.888, 0.312], [-1.538, -0.888, 0.312], [-3.076, -8.879, 2.199], [1.538, -6.215, 2.199], [0.0, -3.552, 2.199], [0.0, -8.879, 2.199], [-1.538, -6.215, 2.199], [-3.076, -3.552, 2.199], [-4.614, -0.888, 2.199], [-1.538, -0.888, 2.199], [1.538, -9.767, 2.83], [0.0, -7.103, 2.83], [-1.538, -4.44, 2.83], [-1.538, -9.767, 2.83], [-3.076, -7.103, 2.83], [-4.614, -4.44, 2.83], [0.0, -1.776, 2.83], [-3.076, -1.776, 2.83], [1.546, -9.767, 4.744], [0.002, -7.109, 4.722], [-1.531, -4.444, 4.733], [-1.533, -9.772, 4.742], [-3.07, -7.11, 4.74], [-4.608, -4.446, 4.732], [0.006, -1.784, 4.725], [-3.07, -1.775, 4.735], [-3.065, -8.884, 5.37], [1.536, -6.226, 5.337], [0.008, -3.555, 5.345], [0.005, -8.875, 5.35], [-1.527, -6.222, 5.343], [-3.068, -3.55, 5.338], [-4.617, -0.896, 5.35], [-1.522, -0.89, 5.348], [1.534, -6.236, 7.226], [-1.514, -0.89, 7.245], [-3.058, -3.554, 7.231], [-4.62, -0.904, 7.248], [0.011, -8.874, 7.251], [-1.518, -6.222, 7.245], [0.016, -3.555, 7.246], [-3.056, -8.885, 7.296], [-3.074, -0.011, 7.818], [-3.081, -5.345, 7.802], [-1.52, -2.662, 7.863], [0.022, -5.323, 7.866], [1.55, -7.998, 7.903], [-4.592, -2.68, 7.875], [-1.516, -7.985, 7.906], [0.015, -0.008, 7.931], [-3.092, -0.014, 9.653], [-3.094, -5.374, 9.654], [0.037, -5.296, 9.785], [-1.514, -2.661, 9.772], [1.551, -7.998, 9.832], [-4.567, -2.709, 9.802], [0.019, -0.012, 9.897], [-1.498, -7.962, 9.876], [-3.014, -3.645, 10.328], [-1.53, -6.126, 10.342], [-1.62, -0.871, 10.409], [0.031, -8.955, 10.393], [-4.523, -0.941, 10.466], [1.556, -6.213, 10.42], [-3.052, -8.844, 10.536], [0.022, -3.524, 10.455], [-2.15, -4.823, 12.321], [0.272, -10.031, 12.524], [0.074, -0.169, 12.707], [-4.252, -6.071, 12.889], [-0.37, -3.254, 12.889], [-1.461, -7.633, 13.137], [-3.354, -2.251, 13.18], [1.706, -8.407, 13.464], [0.953, -4.511, 14.403], [-3.189, -9.321, 15.25], [-2.113, -4.683, 15.306], [-0.114, -9.994, 15.478], [-0.222, -1.723, 15.985], [1.138, -6.899, 16.018], [-1.872, -7.552, 16.254], [-3.255, -2.078, 16.347], [-0.543, -8.513, 18.066], [-1.985, -3.221, 18.031], [1.059, -3.887, 18.212], [2.509, -9.264, 18.259], [-3.724, -0.81, 19.002], [-2.212, -6.111, 18.923], [0.861, -6.785, 19.079], [-0.632, -1.537, 19.16], [2.118, -7.798, 20.98], [0.669, -2.479, 21.059], [-2.461, -3.16, 21.113], [-0.915, -8.507, 21.043]]}}], "notes_on_the_results": {"notes": ["the search could add or remove atoms at the chemical potentials given, as if from a reservoir, and the interface energy includes what that gained; had the two crystals been their only source, with pure elements left over, the same cells would give 2.02 J/m², or less if those elements reacted in turn"]}, "run_times": ["structure search with the learned potential PET-MAD, 2 runs (181 to 210 atoms): 696 to 969 s each on 16 vCPUs (AMD EPYC, Intel Xeon).", "r²SCAN relaxation in our DFT code, 2 runs (181 to 210 atoms): 128 to 226 s each on 16 vCPUs (AMD EPYC).", "r²SCAN single point in our DFT code (210 atoms): 546 s on 16 vCPUs (AMD EPYC).", "r²SCAN single point in our DFT code (181 atoms): 198 s on 16 vCPUs (AMD EPYC)."]}